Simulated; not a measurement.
{"formula": "Li4NpO5", "space_group": "I4/m", "property": "altermagnetism and spin splitting", "method": {"name": "r²SCAN+U (U = 1 eV on Np)", "program": "dft", "known_error": "Its classing of a given order agreed with a second analysis for all 137 antiferromagnets in our tests, so it is as sure as the calculated order and structure."}, "notes": ["The values leave out spin–orbit coupling.", "The remaining notes are on the crystal's structure and ground state.", "The moments on neptunium are the spins alone, without the orbital moment, which opposes the spin and is usually as large or larger. The real moments on neptunium, and their order, may be quite different, or they may vanish.", "With spin–orbit coupling a gap in r²SCAN+U is usually too narrow, so it needn't be nearer the real one than the gap without.", "r²SCAN+U can choose the wrong magnetic order, or give one to a crystal that really has none."], "values": {"is_altermagnet": false, "largest_spin_moment_within_a_sphere_μB": 1.0}, "structure": {"cell": {"a": 6.655, "c": 4.42}, "sites": [["Li", "8h", 0.1886, 0.4154, 0], ["Np", "2a", 0, 0, 0], ["O", "2b", 0, 0, 0.5], ["O", "8h", 0.0871, 0.7131, 0]], "relaxed_in": "r²SCAN+U (U = 1 eV on Np)", "starting_structure": "a calculated one from the Materials Project"}, "ground_state": {"method": "r²SCAN+U", "program": "dft", "energy_above_hull_meV_per_atom": 0, "magnetic_order": "antiferromagnetic"}, "notes_on_the_results": {"notes": ["In the calculated order, spins are opposed in all of the Np–Np pairs at 4.42 Å and in half at 5.20 Å. The real crystal's pattern can be another.", "It isn't an altermagnet, since a translation takes one spin's atoms to the other's, which makes the two spins' bands the same at every k-point. None of the orders that were searched is one."]}}